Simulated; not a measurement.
{"formula": "LaAl2Ge2", "space_group": "P-3m1", "property": "surface energy and work function", "of": {"face": "(0 0 0 1)", "termination": "Al, with Ge at 0.65 Å beneath it as cut"}, "method": {"name": "r²SCAN on a slab", "program": "dft", "known_error": "In our r²SCAN tests, work functions were 0.2 eV too low on average and up to 0.7 (37 faces of 16 crystals), and five elements' mean surface energies within 21% of measurement; compounds' are untested."}, "notes": ["The surface stress is rough: in our test on one face of a metal, it went from 0.8 to 1.9 N/m with the mesh and the thickness.", "The cut breaks 12.6 Al–Ge (2.56 Å) bonds per nm², besides 18.9 Al–Al (3.13 Å) contacts, for the two new faces together.", "The slab is bare and stoichiometric. A learned potential (PET-OMat) chose its cut and starting positions, from which r²SCAN relaxed it. A reconstruction may have been missed, and no other thickness was tried."], "structure": {"cell": {"a": 4.285, "c": 7.07}, "sites": [["La", "1a", 0, 0, 0], ["Al", "2d", "1/3", "2/3", 0.3644], ["Ge", "2d", "1/3", "2/3", 0.7271]], "relaxed_in": "r²SCAN", "starting_structure": "a measured one from the Crystallography Open Database", "slab": {"atoms": 10, "thickness_A": 14.1, "surface_cell": {"a": 4.29, "b": 4.29, "gamma": 120.0}}}, "values": {"surface_energy_J_per_m2": 0.83, "work_function_eV": 4.26, "tensile_surface_stress_averaged_over_directions_N_per_m": 1.5, "outer_atoms_move_out_from_slab_middle_A": {"Al": -0.16}}, "ground_state": {"method": "r²SCAN", "program": "dft", "energy_above_hull_meV_per_atom": 0, "magnetic_order": "none"}, "run_times": {"this_property": ["The learned potential PET-OMat, first guess at the structure, which DFT may not use (5 atoms): 11 s on 4 vCPUs (AMD EPYC).", "The learned potential PET-OMat, screening and relaxations of candidate slabs, 3 runs (at most 112 atoms): from 27 s (1 face) to 2.2 min (12 faces) on 16 vCPUs (AMD EPYC), summing to 3.2 min.", "r²SCAN relaxation in a fixed cell, 4 runs (cell with vacuum): from 6 s (10 atoms, 81 k-points, 5 steps) to 67 s (40 atoms, 30 k-points, 6 steps) on 16 vCPUs, summing to 2.2 min.", "r²SCAN single point, 4 runs: from 22 s (20 atoms, 104 k-points, cell with vacuum) to 29 s (40 atoms, 56 k-points, cell with vacuum) on 16 vCPUs (AMD EPYC), summing to 1.7 min.", "r²SCAN single point, 4 runs: from 18 s (5 atoms, 1,690 k-points) to 77 s (5 atoms, 1,872 k-points) on 4 vCPUs (Intel Xeon), summing to 3.3 min.", "Together these used 2.1 vCPU-hours.", "These runs were for 4 cuts of its faces together."]}}